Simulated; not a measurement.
{"formula": "Y3MgZn2", "space_group": "P4/mmm", "property": "orbital make-up of the electronic states", "method": {"name": "r²SCAN, with Löwdin's projections of the states", "program": "our DFT code", "known_error": "In our tests on 61 crystals, our DFT code and VASP agreed within 0.05 eV on a centre and 1 point on a share nine times in ten, but another choice of orbitals often changes a share by 10 to 60% of itself, and typically moves a centre by 0.1 eV, or by 0.3 for an early metal's d and 0.7 for a metal's p."}, "notes": ["Our DFT code projects the states on free atoms' orbitals, made orthogonal by Löwdin's method, and our own script averages over energy, so counts and shares are approximate.", "A shell's centre is the mean energy of the middle 80% of its filled states, over all its element's atoms, and its marks are the means around their 10% and 90% points. Its count includes its share of the bonds, so a formally empty shell has one too.", "In our tests against measurement (in arXiv:1505.05245 and arXiv:2007.11150), r²SCAN put the d states of Zn and Cd 1.6 to 3.2 eV too high.", "Energies are from the Fermi level, and states are counted down to −17 eV. A shell may have gaps between its marks, so its centre is a mean and needn't be a level. Weight in a distant band can pull a mark far out, and the centre too.", "Densities of states are of both spins, and are converged to about 5%, except beside narrow peaks and in dips. Those at the Fermi level are averaged over about 0.1 eV, so beside a steep edge they take in its tail.", "The rest of the states lies in shells that aren't named, such as most elements' outer s, or in no orbital, as between the atoms. Most metals' empty p shells aren't projected on, so their neighbours' counts and shares take in part of that weight.", "The d shell of Y is wide enough to take in part of the neighbours' states, so its weight in the filled states and at the Fermi level can be too high."], "caution": "The crystal's structure or ground state is in some doubt; see the notes after the results.", "values": {"filled_shells": {"Y 4d": {"electrons_per_atom": 2.5, "centre_eV": -1.5, "lower_mark_eV": -4.2, "upper_mark_eV": -0.2}, "Zn 3d": {"electrons_per_atom": 9.9, "centre_eV": -7.18, "lower_mark_eV": -7.3, "upper_mark_eV": -7.1}}, "states_at_the_fermi_level_per_eV_per_atom": 0.82, "mean_states_per_eV_per_atom_in_ranges_from_the_fermi_level": {"−1.5 to 0 eV": 0.72, "−0.3 to 0 eV": 0.83, "0 to 0.3 eV": 0.79, "0 to 1.5 eV": 0.75}, "shares_at_the_fermi_level_percent": {"Y 4d": 76, "Zn 3d": 1, "the rest": 24}, "states_at_the_fermi_level_per_eV_per_atom_of_its_element": {"Y 4d": 1.25, "Zn 3d": 0.02}}, "structure": {"cell": {"a": 3.597, "c": 11.271}, "sites": [["Y", "1a", 0, 0, 0], ["Y", "2g", 0, 0, 0.3093], ["Mg", "1d", 0.5, 0.5, 0.5], ["Zn", "2h", 0.5, 0.5, 0.1595]], "relaxed_in": "r²SCAN", "starting_structure": "a calculated one from the Alexandria database"}, "ground_state": {"method": "r²SCAN", "program": "our DFT code", "energy_above_hull_meV_per_atom": 1, "magnetic_order": "ferromagnetic", "kind_of_order_is_decided_in_this_method": false}, "notes_on_the_results": {"notes": ["Within 1.5 eV of the Fermi level the density of states, per eV and atom and averaged over about 0.1 eV, is highest (1.08) at the upper end of that range. Within 1.5 eV of the Fermi level it is lowest (0.38) at +0.75 eV.", "The remaining notes are on the crystal's structure and ground state.", "The magnetic order is undecided, since the lowest states are too close to rank with confidence. DFT often gives a metal weak moments that the real one lacks, so this one's may not be real."]}, "run_times": {"this_property": ["Our DFT code, r²SCAN single point with density of states (6 atoms, 400 k-points, 1,944-point k-mesh for the density of states, spin-polarised): 88 s on 16 vCPUs (AMD EPYC)."]}}